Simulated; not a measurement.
{"formula": "C13H18ClNO2", "space_group": "P-1", "property": "Bader charges", "method": {"name": "r²SCAN+rVV10, with Bader's analysis of the density", "program": "our DFT code", "known_error": "In our tests on over 100 crystals, our DFT code's and VASP's mean charges of an element differed by 0.01 e in the median, and by about 0.3 e at most, in perchlorates, where our DFT code's match a calculation with all the electrons."}, "notes": ["Sites are numbered by element in the order of the structure's list, and are given only where an element's atoms differ by 0.05 e or more.", "A Bader charge is not an oxidation state: in a salt it's usually smaller, and in an alloy it also counts how the atoms share the space.", "Our own script averages the atoms' charges, and gives any maximum of the density on a bond between two like atoms of a non-metal or metalloid to those atoms.", "The remaining notes are on the crystal's structure and ground state.", "In a crystal of molecules, the gap in r²SCAN+rVV10 was typically 35 to 45% narrower than by G₀W₀ in our tests."], "structure": {"cell": {"a": 5.464, "b": 7.309, "c": 16, "alpha": 84.07, "beta": 89.76, "gamma": 71.96}, "sites": [["C", "2i", 0.0334, 0.1831, 0.3382], ["C", "2i", 0.0735, 0.7096, 0.747], ["C", "2i", 0.0754, 0.642, 0.373], ["C", "2i", 0.1242, 0.2501, 0.1849], ["C", "2i", 0.1291, 0.1653, 0.7837], ["C", "2i", 0.132, 0.7233, 0.2242], ["C", "2i", 0.167, 0.7751, 0.5942], ["C", "2i", 0.1811, 0.2453, 0.6367], ["C", "2i", 0.2292, 0.6279, 0.3034], ["C", "2i", 0.2522, 0.7853, 0.0749], ["C", "2i", 0.2842, 0.1493, 0.7144], ["C", "2i", 0.3083, 0.7079, 0.1549], ["C", "2i", 0.4543, 0.7636, 0.0106], ["H", "2i", 0.0894, 0.5171, 0.9018], ["H", "2i", 0.0556, 0.8645, 0.0537], ["H", "2i", 0.0909, 0.8557, 0.5337], ["H", "2i", 0.1023, 0.0273, 0.3332], ["H", "2i", 0.1359, 0.7269, 0.9136], ["H", "2i", 0.1405, 0.3151, 0.0531], ["H", "2i", 0.1428, 0.5535, 0.7421], ["H", "2i", 0.1534, 0.5678, 0.4338], ["H", "2i", 0.201, 0.2236, 0.3567], ["H", "2i", 0.2121, 0.0889, 0.8438], ["H", "2i", 0.2072, 0.0949, 0.1809], ["H", "2i", 0.2396, 0.7521, 0.7657], ["H", "2i", 0.2326, 0.6213, 0.5852], ["H", "2i", 0.2824, 0.3069, 0.1963], ["H", "2i", 0.3355, 0.8156, 0.6114], ["H", "2i", 0.4305, 0.5418, 0.3104], ["H", "2i", 0.4849, 0.0624, 0.72], ["H", "2i", 0.5086, 0.6279, 0.171], ["O", "2i", 0.3111, 0.2966, 0.9654], ["O", "2i", 0.3798, 0.807, 0.9343], ["N", "2i", 0.0051, 0.3365, 0.1014], ["Cl", "2i", 0.3778, 0.2215, 0.5503]], "relaxed_in": "r²SCAN+rVV10", "starting_structure": "a measured one from the Crystallography Open Database"}, "values": {"mean_charges_e": {"C": 0.15, "H": 0.12, "O": -1.28, "N": -1.2, "Cl": -0.25}, "charges_of_unlike_sites_e": {"C1": 0.04, "C2": 0.02, "C3": 0.01, "C4": 0.33, "C5": -0.04, "C6": -0.01, "C7": -0.02, "C8": 0.02, "C9": -0.04, "C10": -0.05, "C11": 0.0, "C12": -0.06, "C13": 1.72, "H1": 0.48, "H2": 0.08, "H3": 0.01, "H4": 0.0, "H5": 0.52, "H6": 0.53, "H7": 0.0, "H8": 0.08, "H9": -0.01, "H10": 0.13, "H11": 0.04, "H12": 0.01, "H13": 0.0, "H14": 0.04, "H15": 0.0, "H16": 0.06, "H17": 0.07, "H18": 0.06}, "mean_basin_volumes_Å3": {"C": 9.5, "H": 5.6, "O": 17.4, "N": 13.3, "Cl": 29.4}}, "ground_state": {"method": "r²SCAN+rVV10", "program": "our DFT code", "energy_above_hull_meV_per_atom": 156, "magnetic_order": "none"}, "run_times": {"this_property": ["Our DFT code, r²SCAN+rVV10 single point with Bader charges (70 atoms, 80 k-points): 70 s on 16 vCPUs (Intel Xeon)."]}}